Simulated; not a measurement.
{"material": "Pm-3m YbHg(111) on P6₃/mmc Cr₂AlC(0001)", "family": "joints between two conductors", "design": {"substrate": "Cr2AlC", "film": "YbHg", "fit": 1}, "method": "One abrupt interface between two stoichiometric slabs in vacuum, at 0 K, with the film strained to the substrate. Indices are on the axes of each space group's standard setting. Each crystal was relaxed beforehand in r²SCAN+rVV10 in VASP. The learned potential PET-MAD ranked its faces and endings, and with D3 chose the arrangement, and but for magnetic metals and some other magnets set the film's thinning and inner displacements and each slab's far face, which DFT holds as they are. r²SCAN+rVV10 in our DFT code (PAW, 480 eV, dipole correction) relaxed up to 6 Å on each side of the interface, and the same atoms of each slab alone, for up to three pairs of endings. The values are those of the pair with the highest work of separation less the cost of its two cuts, which is the potential's less what the bare slabs gain in DFT.", "check_against_measurements": {"summary": "The works were compared with published values for 30 pairs. The 6 pairs of solid elements, whose values rest on estimated surface energies, were 0.27 J/m² off (root mean square), but the 24 of a metal on a carbide, nitride or boride, mostly measured as liquid drops and then raised by 28% (the median by which the solid metals' calculated surface energies exceed their liquids' measured surface tensions), were 1.3 J/m² too high on average, and their differences hardly beat predicting none (1.15 against 1.26 J/m²). The work functions of 41 faces, nearly all of elements, were 0.31 eV off, and 0.11 eV too low on average. Works between other compounds, and the distance, are unchecked. About a fifth of the library was added after this comparison: most of its magnets, ordered alloys and semimetals, every crystal of over 24 atoms, and those with Pr, Nd or a noble gas.", "properties": {"work of separation": {"bar": "missed, with an error in a change of 1.18 J/m², against a bar of 0.45 and 1.44 for predicting no change", "least_change_taken_as_resolved": "1.45 J/m²"}, "contact potential": {"bar": "missed, with an error in a change of 0.41 eV, against a bar of 0.30 and 0.82 for predicting no change", "least_change_taken_as_resolved": "0.45 eV"}}}, "warnings": ["Cr₂AlC is taken to have no magnetic order, and so has no spin here, whether or not r²SCAN would give it a moment.", "Nothing tests how far the two crystals would react in time, or whether this interface could be grown. Other faces, endings or oxygen contents can give very different values."], "caution": "Some of these results are doubtful; see the notes after them.", "substrate": {"formula": "Cr2AlC", "space_group": "P6_3/mmc", "lattice_lengths_A": [2.824, 2.824, 12.603], "face": "(0001)", "cells_in_the_ending": 1, "outer_planes_before_relaxing": "Cr, C at 1.1 Å, Cr at 2.1 Å", "on_the_relaxed_bare_face": "each element's outermost atom lies at a depth of 0.0 Å for Cr, 1.0 Å for C and 4.2 Å for Al", "bare_work_function_eV": 4.72}, "film": {"formula": "YbHg", "space_group": "Pm-3m", "lattice_lengths_A": [3.637, 3.637, 3.637], "face": "(111)", "cells_in_the_ending": 1, "outer_planes_before_relaxing": "Hg, Yb at 1.0 Å, Hg at 2.1 Å", "on_the_relaxed_bare_face": "each element's outermost atom lies at a depth of 0.0 Å for Hg and 1.1 Å for Yb", "note": "The lattice lengths are the unstrained crystal's, and the bare levels the strained film's.", "bare_work_function_eV": 4.01}, "fit": "1 cell of YbHg(111) on 3 of Cr₂AlC(0001), with [1-10] along [1-100], in 20.7 Å² and 36 atoms; the film is strained by −4.9% and −4.9% in the plane and +4.2% along its normal", "values": {"work_of_separation_J_per_m2": 2.79, "shortest_distance_across_A": 2.75, "contact_potential_eV": -0.71}, "standard_errors": {}, "definitions": {"work_of_separation_J_per_m2": "The energy to part the interface into two relaxed slabs, with the film still strained.", "shortest_distance_across_A": "The shortest distance between an atom of the substrate and one of the film.", "contact_potential_eV": "The film's work function less the substrate's, on the bare faces that join."}, "search": ["the learned potential PET-MAD, with D3's dispersion, relaxed 32 placings of 4 pairs of endings, and has a work of separation of 2.45 J/m² for this one", "Cr₂AlC ends, before relaxing and in one cell of its face, in Cr, C at 1.1 Å, Cr at 2.1 Å", "YbHg ends, before relaxing and in one cell of its face, in Hg, Yb at 1.0 Å, Hg at 2.1 Å", "the potential has no spin, and was given Ca in place of Yb"], "other_endings": ["in the same DFT with Cr₂AlC ending in Al, Cr at 2.1 Å, which ranks 0.34 J/m² behind: contact potential −0.48 eV and work of separation 2.42 J/m², with a bare work function of 4.49 eV for Cr₂AlC and Hg–Al nearest across (its joined cell's furthest atom, of Yb, moved 0.27 Å; less sure, for a slab that may have changed form)", "in the same DFT with YbHg ending in Yb, Hg at 1.0 Å, Yb at 2.1 Å, which ranks 0.79 J/m² behind: contact potential −2.14 eV and work of separation 1.99 J/m², with a bare work function of 2.58 eV for YbHg and Yb–Cr nearest across (its joined cell's furthest atom, of Hg, moved 0.38 Å)"], "bonding": "shortest distance across 2.75 Å (Hg–Cr, the film's atom first); contacts within 1.17 times their covalent radii and 0.7 Å of both atoms' shortest: Hg–Cr 14.5 per nm² at 2.75–2.79 Å, Yb–Cr 14.5 per nm² at 3.25–3.29 Å", "structure": {"cell_A": [[0.0, 4.892, 0.0], [-4.236, -2.446, 0.0], [0.0, 0.0, 40.32]], "symbols": "Al Cr C Cr Al Cr C Cr Al Cr C Cr Al Cr C Cr Al Cr C Cr Al Cr C Cr Yb Hg Yb Hg Yb Hg Yb Hg Yb Hg Yb Hg", "substrate_atoms": 24, "positions_from_the_learned_potential_A": [[-2.83, 1.64, 7.34], [-1.41, 0.82, 9.52], [-2.82, 0.0, 10.58], [-2.82, 1.63, 11.66], [-1.41, 0.82, 13.76], [-2.82, 1.63, 15.86], [-2.82, 0.0, 16.95], [-1.4, 0.82, 17.99], [-0.0, 1.64, 7.34], [-2.82, -1.63, 9.52], [-0.0, 0.0, 10.58], [-4.24, -0.81, 11.66], [-2.83, -1.63, 13.76], [-0.0, 1.63, 15.86], [-0.0, 4.88, 16.94], [-2.83, -1.63, 17.99], [-1.42, -0.81, 7.34], [-0.0, 3.26, 9.52], [-1.41, 2.45, 10.58], [-1.41, -0.81, 11.66], [-0.0, 3.26, 13.76], [-1.41, 4.07, 15.86], [-1.42, 2.45, 16.95], [-0.0, 3.25, 18.0], [-0.01, 1.64, 32.98], [-2.84, 1.64, 31.59], [-1.43, -0.81, 30.46], [-0.01, 1.64, 29.4], [-2.84, 1.64, 28.13], [-1.43, -0.81, 26.91], [-0.01, 1.64, 25.82], [-2.84, 1.64, 24.73], [-1.42, -0.81, 23.46], [-0.01, 1.64, 22.19], [-2.83, 1.64, 20.88], [-1.42, -0.81, 20.25]], "relaxed_positions_A": [[-2.83, 1.64, 7.34], [-1.41, 0.82, 9.52], [-2.82, 0.0, 10.58], [-2.82, 1.63, 11.66], [-1.41, 0.82, 13.74], [-2.82, 1.63, 15.83], [-2.81, 0.01, 16.91], [-1.4, 0.82, 17.93], [-0.0, 1.64, 7.34], [-2.82, -1.63, 9.52], [-0.0, 0.0, 10.58], [-4.24, -0.81, 11.66], [-2.82, -1.63, 13.74], [0.0, 1.63, 15.83], [0.0, 4.88, 16.91], [-2.82, -1.62, 17.93], [-1.42, -0.81, 7.34], [-0.0, 3.26, 9.52], [-1.41, 2.45, 10.58], [-1.41, -0.81, 11.66], [0.0, 3.26, 13.74], [-1.41, 4.08, 15.82], [-1.42, 2.45, 16.91], [-0.0, 3.25, 17.93], [-0.03, 1.65, 32.6], [-2.85, 1.64, 31.22], [-1.44, -0.8, 30.08], [-0.03, 1.65, 29.02], [-2.85, 1.64, 27.76], [-1.44, -0.8, 26.54], [-0.03, 1.65, 25.44], [-2.85, 1.66, 24.43], [-1.44, -0.79, 23.24], [-0.03, 1.65, 21.98], [-2.85, 1.66, 20.75], [-1.43, -0.78, 20.16]], "largest_force_eV_per_A": 0.02}, "notes_on_the_results": {"warnings": ["In the joined cell, through much of the slab of YbHg, some distances between neighbours have changed by about 0.3 Å beyond any strain, so it may no longer have the structure that is named."]}, "run_times": ["structure search with the learned potential PET-MAD and D3 (36 atoms): 102 s on 16 vCPUs (Intel Xeon).", "r²SCAN+rVV10 relaxation of a slab in our DFT code, 5 runs (12 to 36 atoms): 133 to 1,268 s each on 16 vCPUs (Intel Xeon).", "r²SCAN+rVV10 single point of a slab in our DFT code, 5 runs (12 to 36 atoms): 71 to 546 s each on 16 vCPUs (Intel Xeon).", "r²SCAN+rVV10 relaxation of a slab in our DFT code, 2 runs (24 atoms): 39 s each on 16 vCPUs (AMD EPYC, Intel Xeon).", "r²SCAN+rVV10 single point of a slab in our DFT code, 2 runs (24 atoms): 18 to 25 s each on 16 vCPUs (AMD EPYC, Intel Xeon)."]}